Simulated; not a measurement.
{"formula": "Zr(AsO4)F", "space_group": "C2/m", "property": "spin–orbit splittings at the band edges", "method": {"name": "r²SCAN with spin–orbit coupling", "program": "dft", "known_error": "In our tests on 11 semiconductors with no atom heavier than tellurium, r²SCAN's split-off energies were typically 5% under the measured ones (in Carrier and Wei, arXiv:cond-mat/0403409), while its gaps are usually too narrow, and its spin splittings have had only one test against measurement (Sakano et al., arXiv:1205.3005)."}, "notes": ["The bands, and so the gap, were made self-consistent with spin–orbit coupling, with no atom moved.", "The crystal has an inversion, which with time reversal keeps every level twofold, so no band's spins are split.", "Coordinates of k are in the reciprocal axes of the conventional cell.", "The remaining notes are on the crystal's structure and ground state.", "The gap in r²SCAN is typically 20 to 30% too narrow, by our tests."], "structure": {"cell": {"a": 8.833, "b": 6.705, "c": 6.443, "beta": 107.53}, "sites": [["Zr", "4i", 0.2155, 0, 0.1188], ["As", "4i", 0.3501, 0, 0.7072], ["O", "4i", 0.231, 0, 0.4547], ["O", "4i", 0.4574, 0, 0.2646], ["O", "8j", 0.1956, 0.3145, 0.1406], ["F", "4i", 0.0247, 0, 0.8334]], "relaxed_in": "r²SCAN", "starting_structure": "a calculated one from the Alexandria database"}, "values": {"r²SCAN_gap_without_the_coupling_eV": 5.19, "r²SCAN_gap_with_the_coupling_eV": 5.19, "valence_top_at": "near k = (0.31, 0.56, −0.12)", "conduction_bottom_at": "zone-boundary point k = (1, 0, 0)", "valence_spin_splitting_meV": 0, "valence_spin_splitting_coefficient_α_eV_Å": 0, "conduction_spin_splitting_meV": 0, "conduction_spin_splitting_coefficient_α_eV_Å": 0}, "ground_state": {"method": "r²SCAN", "program": "dft", "energy_above_hull_meV_per_atom": 0, "magnetic_order": "none"}, "notes_on_the_results": {"notes": ["Without the coupling, neither edge is a threefold level that lies clear of the other bands, so no split-off energy is given."]}, "run_times": {"this_property": ["r²SCAN+SOC single point with band energies (14 atoms, 48 k-points, with a search for the band edges over many further k-points): 9 s on 16 vCPUs (AMD EPYC)."]}}